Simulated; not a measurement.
{"formula": "Ba2Ho(BO3)2Cl", "space_group": "P2_1/m", "property": "point defect", "of": {"defect": "Cl vacancy"}, "method": {"name": "r²SCAN supercell at one k-point, searched from several starting structures in PBEsol, corrected for its size, and set against HSE06's band edges", "program": "VASP 6.6.1, with our DFT code for the band edges and the permittivity, and pydefect 0.10.1 for the correction", "known_error": "Seven anion vacancies' levels were 0.6 eV from measured ones on average; formation energies were 0.5 eV off for Schottky and Frenkel pairs, nearly all in halides, and a like calculation of neutral oxygen vacancies was 0.8 eV off."}, "notes": ["Charges from +1 to −1 were calculated, in a supercell of 96 atoms whose images lie 12.4 Å apart. There, at one mean-value k-point, away from Γ, VASP relaxed six defect structures with PBEsol, and then, with r²SCAN, the best at each charge that the defect held. A relaxation stops, often at its first step in the second functional, once it is predicted to gain under 4 meV more in the first or 8 meV in the second, and that gain is counted. One that runs out of steps may have up to 50 meV left. The size correction (after Kumagai and Oba) uses a static permittivity of 9.4 to 12.7 by axis.", "Aligned by the mean electrostatic potential, HSE06's valence-band top lies 0.81 eV below r²SCAN's, and its conduction-band bottom 0.29 eV above r²SCAN's, whose gap is 4.72 eV with the supercell's settings. The 4f electrons of Ho are held in the core, so any band edge, level or trapping that they would bring is left out. Unless it is said below, a deep level stays put while those edges move, so its depth changes by that edge's shift.", "The remaining notes are on the crystal's structure and ground state.", "Ho is calculated as trivalent, with its 4f electrons held in the core, so their moment and levels are left out. Its PAW file is pslibrary's, regenerated with an added f projector that was set by agreement with VASP.", "The gap in r²SCAN is usually too narrow, but the 4f levels that are left out, above all Pr's and Tb's, can really lie inside a wide gap, and make the real one narrower still."], "caution": "Some of these results are doubtful; see the notes after them.", "values": {"host_band_gap_eV": 5.82, "stable_charges": [1, 0, -1], "transition_levels": [{"charges": "+1/0", "above_valence_band_eV": 4.07, "below_conduction_band_eV": 1.74}, {"charges": "0/-1", "above_valence_band_eV": 4.97, "below_conduction_band_eV": 0.84}], "formation_energy_with_fermi_level_at_valence_band_top_eV": {"+1": -2.94, "0": 1.13, "-1": 6.1}, "formation_energy_with_fermi_level_in_mid_gap_eV": -0.03, "growth_for_these_energies": {"favours_the_defect": "most", "chemical_potentials_from_elements_at_0_K_eV": {"Cl": -3.7}, "in_equilibrium_with": ["solid Ba₃Ho(BO₃)₃ from the Materials Project", "solid BaB₆ from the Materials Project", "solid Ho₂O₃ from the Materials Project", "solid Ba₂(BO₃)Cl (structure by analogy)"]}, "opposite_growth": {"chemical_potentials_from_elements_at_0_K_eV": {"Cl": -1.56}, "in_equilibrium_with": ["O₂ gas at 1000 K and 1 bar", "solid BaCl₂ from the Materials Project", "solid HoBO₃ from the Materials Project", "solid Ba₂B₅O₉Cl from the Materials Project"], "adds_to_formation_energy_eV": 2.14}, "unpaired_electrons": {"+1": 0, "0": 1, "-1": 0}, "capture_of_a_carrier": {"charge_before": 0, "captures": "hole", "zero_phonon_line_eV": 4.07, "relaxation_energy_eV": 0.96, "mean_phonon_energy_meV": 35, "huang_rhys_factor": 27.5, "classical_barrier_to_nonradiative_capture_eV": 2.54, "emission_peak_if_radiative_eV": 3.12, "emission_width_at_300_K_eV": 0.56}}, "structure": {"cell": {"a": 6.412, "b": 5.297, "c": 11.283, "beta": 96.17}, "sites": [["Ba", "2e", 0.0915, 0.25, 0.205], ["Ba", "2e", 0.3433, 0.25, 0.5757], ["Ho", "2e", 0.3484, 0.25, 0.9138], ["B", "2e", 0.6232, 0.25, 0.2733], ["B", "2e", 0.7898, 0.25, 0.9278], ["O", "2e", 0.4761, 0.25, 0.3531], ["O", "2e", 0.9938, 0.25, 0.9075], ["O", "4f", 0.2921, 0.5272, 0.764], ["O", "4f", 0.3255, 0.5303, 0.0649], ["Cl", "2e", 0.8513, 0.25, 0.5869]], "relaxed_in": "r²SCAN", "starting_structure": "a measured one from the Crystallography Open Database"}, "ground_state": {"method": "r²SCAN", "program": "our DFT code", "energy_above_hull_meV_per_atom": 0, "magnetic_order_without_4f_moments": "none"}, "notes_on_the_results": {"notes": ["At a charge of +1, its 6 nearest Ba (at first 3.17 to 3.53 Å away) move about 0.1 Å outwards, its 6 nearest O (at first 3.37 to 3.63 Å away) move by up to 0.4 Å inwards, and its nearest B (at first 3.68 Å away) moves about 0.15 Å inwards. At a charge of 0, with one unpaired electron and 67% of the atoms' spin on six Ba, its 6 nearest Ba (at first 3.17 to 3.53 Å away) move by under 0.05 Å on average, its 6 nearest O (at first 3.37 to 3.63 Å away) move about 0.05 Å inwards, and its nearest B (at first 3.68 Å away) moves about 0.05 Å inwards. At a charge of −1, its 6 nearest Ba (at first 3.17 to 3.53 Å away) move about 0.1 Å inwards, its 6 nearest O (at first 3.37 to 3.63 Å away) move about 0.05 Å outwards, and its nearest B (at first 3.68 Å away) moves by under 0.05 Å on average.", "At a charge of 0 the defect can capture a hole from the valence-band top, which frees 4.07 eV. The atoms then move, by 5.1 amu^½ Å in mass-weighted distance, and give 0.96 eV to phonons, so the emission peaks at 3.12 eV. Of that relaxation, 0.41 eV is the correction for the cell's size, mostly for the ions' polarisation beyond it. The motion and its forces are only those within the cell. By the forces that set off that motion, the phonons' mean energy is 35 meV, and so the Huang–Rhys factor is 27. That makes the band 0.43 eV wide at half its height in the cold, and 0.56 eV at 300 K. The two states' parabolas cross 2.5 eV up, which is the classical barrier to capture without light. Any error in HSE06's gap passes into these energies. Stiff modes rule the phonons' mean energy, so the Huang–Rhys factor is a lower bound. The hole is taken from its band's edge, though by this method it first traps itself in this crystal, by 0.82 eV, which would lower the zero-phonon line by as much. In our tests in GaN, this method's emission peaks were 0.15 to 0.9 eV too low.", "Cl₂ and O₂ are taken as no richer than at 1000 K and 1 bar, and all else is at 0 K. With the Fermi level less than 2.94 eV above the valence-band top its energy is below zero, so it would form until it had pushed the Fermi level back.", "HSE06 often makes so wide a gap too narrow, by a few tenths of an eV or, in the widest, by over 2 eV, so levels may lie further from one edge or both than is given, and one just inside the true gap may be missed. The edges' error also passes into the formation energies of charged states, and of those with a shallow or localised carrier."]}, "run_times": {"this_property": ["Our DFT code, r²SCAN single point (24 atoms, 24 k-points): 29 s on 4 vCPUs (Intel Xeon).", "Our DFT code, HSE06 single point with band energies (24 atoms, 18 k-points, bands at 1 k-point): 70 s on 16 vCPUs (AMD EPYC).", "Our DFT code, r²SCAN single point with band energies (24 atoms, 64 k-points, bands at 4 k-points): 10 s on 16 vCPUs (AMD EPYC).", "Our DFT code, r²SCAN DFPT Γ-point phonons, permittivity and Born charges with their ground state (24 atoms, 24 k-points): 9.2 min on 16 vCPUs (AMD EPYC).", "pydefect, finite-size charge corrections, 7 runs: 2 to 4 s each on 4 vCPUs, summing to 18 s.", "Its runs, timed or not, include those on the perfect crystal, and any on an element, but not those behind its hull of competing phases."]}}